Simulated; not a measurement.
{"formula": "BeTe", "space_group": "F-43m", "property": "formation and cohesive energy", "units": {"formation energy": "eV per atom", "cohesive energy": "eV per atom"}, "notes": ["These energies are for 0 K, without zero-point motion, and without spin–orbit coupling unless their method names it.", "The starting structure is a calculated one from the Materials Project, with 2 atoms in the primitive cell.", "A method without structure_from relaxed the crystal itself. Its time sums all of its runs on this crystal, with any search of magnetic orders. A method with structure_from starts from that ground state, whose runs its time leaves out, and so does one with relaxed_again_from, which then relaxes the crystal by its own method. Runs on elements and free atoms, which many crystals share, are mostly left out too. Machines differ, so like runs' times can differ severalfold. K-points are counted before symmetry."], "calculated": {"the local density approximation": [{"method": "LDA", "program": "our DFT code", "notes": ["Its PAW files were made for PBE, and in tests two programs' LDA formation energies typically differed by 0.01 eV per atom, and by 0.02 in oxides."], "values": {"formation energy": -0.359}, "vCPU_hours": 0.012, "longest_run": "Our DFT code, LDA relaxation (2 atoms, 6×6×6 k-mesh, 4 steps): 3 s on 4 vCPUs (Intel Xeon)"}], "GGAs": [{"method": "AM05", "program": "VASP 6.6.1", "values": {"formation energy": -0.32}}, {"method": "BLYP", "program": "our DFT code", "values": {"formation energy": -0.46}, "vCPU_hours": 0.0067, "longest_run": "Our DFT code, BLYP relaxation (2 atoms, 6×6×6 k-mesh, 5 steps): 2 s on 4 vCPUs (Intel Xeon)"}, {"method": "PBE", "program": "VASP 6.6.1", "values": {"formation energy": -0.357}}, {"method": "PBE", "program": "our DFT code", "values": {"formation energy": -0.361}, "vCPU_hours": 0.0078, "longest_run": "Our DFT code, PBE single point (2 atoms, 6×6×6 k-mesh, spin-polarised): 2 s on 4 vCPUs (Intel Xeon)"}, {"method": "PBEsol", "program": "our DFT code", "values": {"formation energy": -0.351}, "vCPU_hours": 0.017, "longest_run": "Our DFT code, PBEsol relaxation (2 atoms, 6×6×6 k-mesh, 5 steps): 7 s on 4 vCPUs (Intel Xeon)"}, {"method": "PBEsol", "program": "VASP 6.6.1", "values": {"formation energy": -0.346}}, {"method": "revPBE", "program": "our DFT code", "values": {"formation energy": -0.369}, "vCPU_hours": 0.017, "longest_run": "Our DFT code, revPBE relaxation (2 atoms, 6×6×6 k-mesh, 4 steps): 7 s on 4 vCPUs (Intel Xeon)"}, {"method": "RPBE", "program": "our DFT code", "values": {"formation energy": -0.356}, "vCPU_hours": 0.01, "longest_run": "Our DFT code, RPBE single point with band energies (2 atoms, 6×6×6 k-mesh, bands at 52 k-points): 4 s on 4 vCPUs (Intel Xeon)"}], "GGAs with dispersion forces": [{"method": "BEEF-vdW", "program": "VASP 6.6.1", "values": {"formation energy": -0.336}}, {"method": "optB86b-vdW", "program": "VASP 6.6.1", "values": {"formation energy": -0.377}}, {"method": "optB88-vdW", "program": "VASP 6.6.1", "values": {"formation energy": -0.42}}, {"method": "PBE+D3", "program": "our DFT code", "values": {"formation energy": -0.299}, "vCPU_hours": 0.014, "longest_run": "Our DFT code, PBE+D3 single point (2 atoms, 6×6×6 k-mesh, spin-polarised): 4 s on 4 vCPUs (Intel Xeon)"}, {"method": "rev-vdW-DF2", "program": "VASP 6.6.1", "values": {"formation energy": -0.377}}, {"method": "revPBE+D3", "program": "our DFT code", "values": {"formation energy": -0.237}, "vCPU_hours": 0.018, "longest_run": "Our DFT code, revPBE+D3 relaxation (2 atoms, 6×6×6 k-mesh, 5 steps): 8 s on 4 vCPUs (Intel Xeon)"}, {"method": "rVV10", "program": "VASP 6.6.1", "values": {"formation energy": -0.315}}, {"method": "vdW-DF-cx", "program": "VASP 6.6.1", "values": {"formation energy": -0.371}}, {"method": "vdW-DF2", "program": "VASP 6.6.1", "values": {"formation energy": -0.386}}, {"method": "vdW-DF3-opt2", "program": "VASP 6.6.1", "values": {"formation energy": -0.372}}], "meta-GGAs": [{"method": "LAK", "program": "VASP 6.6.1", "values": {"formation energy": -0.378}}, {"method": "MS2", "program": "VASP 6.6.1", "values": {"formation energy": -0.465}}, {"method": "OFR2", "program": "VASP 6.6.1", "notes": ["In our tests this functional took one or more elements, which it isn't run on, to energies that seem too low by over 0.1 eV per atom. A compound could do the same."], "values": {"formation energy": -0.436}}, {"method": "revTPSS", "program": "VASP 6.6.1", "notes": ["In our tests this functional took one or more elements, which it isn't run on, to energies that seem too low by over 0.1 eV per atom. A compound could do the same."], "values": {"formation energy": -0.358}}, {"method": "r²SCAN", "program": "our DFT code", "values": {"formation energy": -0.465, "cohesive energy": 3.5}, "vCPU_hours": 0.012, "longest_run": "Our DFT code, r²SCAN single point (2 atoms, 6×6×6 k-mesh, spin-polarised): 4 s on 4 vCPUs (Intel Xeon 6975P-C)"}, {"method": "r²SCAN", "program": "VASP 6.6.1", "values": {"formation energy": -0.465, "cohesive energy": 3.5}}, {"method": "r²SCAN", "program": "ABINIT 10.8.3", "values": {"formation energy": -0.469}}, {"method": "r²SCAN+D3", "program": "our DFT code", "values": {"formation energy": -0.442}, "vCPU_hours": 0.016, "longest_run": "Our DFT code, r²SCAN+D3 single point (2 atoms, 6×6×6 k-mesh, spin-polarised): 4 s on 4 vCPUs (Intel Xeon)"}, {"method": "r²SCAN+D4", "program": "our DFT code", "values": {"formation energy": -0.476}, "vCPU_hours": 0.018, "longest_run": "Our DFT code, r²SCAN+D4 single point (2 atoms, 6×6×6 k-mesh, spin-polarised): 5 s on 4 vCPUs (Intel Xeon)"}, {"method": "r²SCAN+rVV10", "program": "our DFT code", "values": {"formation energy": -0.461, "cohesive energy": 3.66}, "vCPU_hours": 0.041, "longest_run": "Our DFT code, r²SCAN+rVV10 relaxation (2 atoms, 6×6×6 k-mesh, 4 steps): 18 s on 4 vCPUs (Intel Xeon)"}, {"method": "r²SCAN-L", "program": "VASP 6.6.1", "notes": ["In our tests this functional took one or more elements, which it isn't run on, to energies that seem too low by over 0.1 eV per atom. A compound could do the same."], "values": {"formation energy": -0.447}}, {"method": "SCAN", "program": "VASP 6.6.1", "values": {"formation energy": -0.44}}, {"method": "r²SCAN+rVV10, corrected for spin–orbit coupling", "program": "our DFT code", "structure_from": "r²SCAN+rVV10", "spin_orbit_shift_from": {"formation energy": "r²SCAN+rVV10+SOC in our DFT code"}, "values": {"formation energy": -0.45}, "vCPU_hours": 0.019, "longest_run": "Our DFT code, r²SCAN+rVV10+SOC single point with band energies (2 atoms, 5×5×5 k-mesh, with a search for the band edges over many further k-points): 10 s on 4 vCPUs (Intel Xeon)"}, {"method": "r²SCAN, corrected for spin–orbit coupling", "program": "our DFT code", "structure_from": "r²SCAN", "spin_orbit_shift_from": {"formation energy": "r²SCAN+SOC in our DFT code"}, "values": {"formation energy": -0.454}, "vCPU_hours": 0.01, "longest_run": "Our DFT code, r²SCAN+SOC single point with band energies (2 atoms, 5×5×5 k-mesh, with a search for the band edges over many further k-points): 5 s on 4 vCPUs (AMD EPYC)"}], "hybrid functionals": [{"method": "B3LYP", "program": "our DFT code", "values": {"formation energy": -0.556}, "vCPU_hours": 0.12, "longest_run": "Our DFT code, B3LYP relaxation (2 atoms, 5×5×5 k-mesh, 4 steps): 12 s on 16 vCPUs (Intel Xeon)"}, {"method": "HSE06", "program": "our DFT code", "values": {"formation energy": -0.5}, "vCPU_hours": 0.21, "longest_run": "Our DFT code, HSE06 relaxation (2 atoms, 5×5×5 k-mesh, 4 steps): 24 s on 16 vCPUs (Intel Xeon)"}, {"method": "HSE06", "program": "VASP 6.6.1", "values": {"formation energy": -0.501}}, {"method": "HSE06+D3", "program": "our DFT code", "values": {"formation energy": -0.451}, "vCPU_hours": 0.11, "longest_run": "Our DFT code, r²SCAN+rVV10 relaxation (2 atoms, 6×6×6 k-mesh, 4 steps): 18 s on 4 vCPUs (Intel Xeon)"}, {"method": "HSEsol", "program": "our DFT code", "values": {"formation energy": -0.501}, "vCPU_hours": 0.08, "longest_run": "Our DFT code, HSEsol relaxation (2 atoms, 5×5×5 k-mesh, 4 steps): 10 s on 16 vCPUs (Intel Xeon)"}, {"method": "PBE0", "program": "our DFT code", "values": {"formation energy": -0.505}, "vCPU_hours": 0.1, "longest_run": "Our DFT code, PBE0 single point (2 atoms, 6×6×6 k-mesh): 10 s on 16 vCPUs (Intel Xeon)"}, {"method": "r²SCAN0", "program": "our DFT code", "values": {"formation energy": -0.554}, "vCPU_hours": 0.16, "longest_run": "Our DFT code, r²SCAN0 relaxation (2 atoms, 5×5×5 k-mesh, 4 steps): 24 s on 16 vCPUs (Intel Xeon)"}, {"method": "r²SCANh", "program": "our DFT code", "values": {"formation energy": -0.503}, "vCPU_hours": 0.47, "longest_run": "Our DFT code, r²SCANh relaxation (2 atoms, 5×5×5 k-mesh, 3 steps): 95 s on 16 vCPUs (Intel Xeon)"}, {"method": "HSE06, corrected for spin–orbit coupling", "program": "our DFT code", "structure_from": "HSE06", "spin_orbit_shift_from": {"formation energy": "r²SCAN+SOC in our DFT code"}, "values": {"formation energy": -0.488}, "vCPU_hours": 0.14, "longest_run": "Our DFT code, HSE06+SOC single point with band energies (2 atoms, 5×5×5 k-mesh, bands at 1 k-point): 27 s on 16 vCPUs (AMD EPYC)"}]}}